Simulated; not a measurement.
{"formula": "UO3", "space_group": "P2_1", "property": "cell", "units": {"volume": "Å³ per atom", "a": "Å", "b": "Å", "c": "Å", "β": "degrees"}, "notes": ["A calculated cell leaves out zero-point and thermal expansion, unless its method names them.", "The starting structure is a calculated one from the Materials Project, with 40 atoms in the primitive cell.", "A method without structure_from relaxed the crystal itself. Its time sums all of its runs on this crystal, with any search of magnetic orders. A method with structure_from starts from that ground state, whose runs its time leaves out, and so does one with relaxed_again_from, which then relaxes the crystal by its own method. Runs on elements and free atoms, which many crystals share, are mostly left out too. Machines differ, so like runs' times can differ severalfold. K-points are counted before symmetry."], "caution": "Some of these results are doubtful; see the notes after them.", "calculated": {"learned potentials": [{"method": "MACE-MPA-0 (a learned potential that was trained on PBE), at its own relaxed structure and not DFT's", "program": "UPET 0.3.1; MACE 0.3.16; ASE 3.30", "calculation": "a look by learned potentials", "qualified_as": {"volume": "in space group P2_1/m"}, "values": {"volume": 15.94}, "vCPU_hours": 0.71, "longest_run": "The learned potentials MACE-MPA-0, PET-OMat and PET-OMATPES, relaxation in each (40 atoms): 1.8 min on 4 vCPUs (AMD EPYC)", "time_is_shared_with": ["PET-OMATPES", "PET-OMat"]}, {"method": "PET-OMat (a learned potential that was trained on PBE), at its own relaxed structure and not DFT's", "program": "UPET 0.3.1; MACE 0.3.16; ASE 3.30", "calculation": "a look by learned potentials", "qualified_as": {"volume": "in space group P2_1/m"}, "values": {"volume": 15.95}, "vCPU_hours": 0.71, "longest_run": "The learned potentials MACE-MPA-0, PET-OMat and PET-OMATPES, relaxation in each (40 atoms): 1.8 min on 4 vCPUs (AMD EPYC)", "time_is_shared_with": ["PET-OMATPES", "MACE-MPA-0"]}, {"method": "PET-OMATPES (a learned potential that was trained on r²SCAN), at its own relaxed structure and not DFT's", "program": "UPET 0.3.1; MACE 0.3.16; ASE 3.30", "calculation": "a look by learned potentials", "qualified_as": {"volume": "in space group P2_1/m"}, "values": {"volume": 15.3}, "vCPU_hours": 0.71, "longest_run": "The learned potentials MACE-MPA-0, PET-OMat and PET-OMATPES, relaxation in each (40 atoms): 1.8 min on 4 vCPUs (AMD EPYC)", "time_is_shared_with": ["PET-OMat", "MACE-MPA-0"]}], "the local density approximation": [{"method": "LDA", "program": "our DFT code", "caution": "Some of these results are doubtful; see the notes after them.", "values": {"volume": 13.74, "a": 3.979, "b": 14.067, "c": 9.947, "β": 99.18}, "vCPU_hours": 5.4, "longest_run": "Our DFT code, LDA relaxation (40 atoms, 20 k-points, 17 steps): 7.5 min on 16 vCPUs (Intel Xeon)"}], "GGAs": [{"method": "AM05", "program": "VASP 6.6.1", "values": {"volume": 15.37}}, {"method": "BLYP", "program": "our DFT code", "caution": "Some of these results are doubtful; see the notes after them.", "values": {"volume": 17.16, "a": 4.26, "b": 14.376, "c": 11.237, "β": 86.02}, "vCPU_hours": 4.9, "longest_run": "Our DFT code, BLYP relaxation, unconverged (40 atoms, 12 k-points, 30 steps): 4.8 min on 16 vCPUs (AMD EPYC)"}, {"method": "PBE", "program": "VASP 6.6.1", "values": {"volume": 15.94}}, {"method": "PBE", "program": "our DFT code", "values": {"volume": 15.97}, "vCPU_hours": 5.1, "longest_run": "Our DFT code, PBE relaxation (40 atoms, 20 k-points, 13 steps): 6.7 min on 16 vCPUs (Intel Xeon)"}, {"method": "PBEsol", "program": "our DFT code", "values": {"volume": 15.2}, "vCPU_hours": 6.7, "longest_run": "Our DFT code, PBEsol relaxation (40 atoms, 20 k-points, 14 steps): 6.9 min on 16 vCPUs (Intel Xeon)"}, {"method": "PBEsol", "program": "VASP 6.6.1", "values": {"volume": 15.16}}, {"method": "revPBE", "program": "our DFT code", "caution": "Some of these results are doubtful; see the notes after them.", "values": {"volume": 17.74, "a": 4.357, "b": 14.578, "c": 11.226, "β": 84.33}, "vCPU_hours": 5.1, "longest_run": "Our DFT code, revPBE relaxation (40 atoms, 12 k-points, 26 steps): 6.8 min on 16 vCPUs (AMD EPYC)"}, {"method": "RPBE", "program": "our DFT code", "caution": "Some of these results are doubtful; see the notes after them.", "values": {"volume": 17.93, "a": 4.37, "b": 14.65, "c": 11.262, "β": 84.12}, "vCPU_hours": 5.3, "longest_run": "Our DFT code, RPBE relaxation (40 atoms, 20 k-points, 22 steps): 11 min on 16 vCPUs (Intel Xeon)"}], "GGAs with dispersion forces": [{"method": "BEEF-vdW", "program": "VASP 6.6.1", "values": {"volume": 16.17}}, {"method": "optB86b-vdW", "program": "VASP 6.6.1", "values": {"volume": 15.25}}, {"method": "optB88-vdW", "program": "VASP 6.6.1", "values": {"volume": 15.46}}, {"method": "PBE+D3", "program": "our DFT code", "values": {"volume": 15.49}, "vCPU_hours": 4.1, "longest_run": "Our DFT code, PBE+D3 relaxation (40 atoms, 20 k-points, 10 steps): 3.5 min on 16 vCPUs (Intel Xeon)"}, {"method": "rev-vdW-DF2", "program": "VASP 6.6.1", "values": {"volume": 15.34}}, {"method": "revPBE+D3", "program": "our DFT code", "values": {"volume": 15.53}, "vCPU_hours": 3.8, "longest_run": "Our DFT code, revPBE+D3 relaxation (40 atoms, 20 k-points, 16 steps): 4.5 min on 16 vCPUs (AMD EPYC)"}, {"method": "rVV10", "program": "VASP 6.6.1", "values": {"volume": 15.76}}, {"method": "vdW-DF-cx", "program": "VASP 6.6.1", "values": {"volume": 15.14}}, {"method": "vdW-DF2", "program": "VASP 6.6.1", "values": {"volume": 16.65, "a": 4.183, "b": 14.553, "c": 10.949, "β": 91.89}, "notes_on_the_results": {"notes": ["Its relaxed structure has space group P2_1/m, to within 0.1 Å."]}}, {"method": "vdW-DF3-opt2", "program": "VASP 6.6.1", "values": {"volume": 15.22}}], "meta-GGAs": [{"method": "LAK", "program": "VASP 6.6.1", "values": {"volume": 15.77}}, {"method": "MS2", "program": "VASP 6.6.1", "values": {"volume": 15.22}}, {"method": "revTPSS", "program": "VASP 6.6.1", "values": {"volume": 15.48}}, {"method": "r²SCAN", "program": "our DFT code", "values": {"volume": 15.43}, "vCPU_hours": 6.4, "longest_run": "Our DFT code, r²SCAN relaxation (40 atoms, 20 k-points, 10 steps): 5.5 min on 16 vCPUs (Intel Xeon)"}, {"method": "r²SCAN", "program": "VASP 6.6.1", "values": {"volume": 15.37}}, {"method": "r²SCAN+D3", "program": "our DFT code", "values": {"volume": 15.2}, "vCPU_hours": 5.3, "longest_run": "Our DFT code, r²SCAN+D3 relaxation (40 atoms, 20 k-points, 11 steps): 5.0 min on 16 vCPUs (AMD EPYC)"}, {"method": "r²SCAN+D4", "program": "our DFT code", "values": {"volume": 15.23}, "vCPU_hours": 6.5, "longest_run": "Our DFT code, r²SCAN+D4 relaxation (40 atoms, 12 k-points, 13 steps): 7.7 min on 16 vCPUs (Intel Xeon)"}, {"method": "r²SCAN+rVV10", "program": "our DFT code", "caution": "Some of these results are doubtful; see the notes after them.", "values": {"volume": 14.26, "a": 4.058, "b": 14.18, "c": 10.048, "β": 99.46}, "vCPU_hours": 8.7, "longest_run": "Our DFT code, r²SCAN+rVV10 relaxation (40 atoms, 20 k-points, 11 steps): 4.5 min on 16 vCPUs (AMD EPYC)"}, {"method": "SCAN", "program": "VASP 6.6.1", "notes": ["In our first four compounds of uranium, SCAN in VASP lay unusually far from r²SCAN, by 0.6 to 0.9 eV per U and 3 to 5% in volume. We haven't checked whether that comes from the functional or from its PAW file, which was made for PBE."], "caution": "Some of these results are doubtful; see the notes after them.", "values": {"volume": 15.1, "a": 4.058, "b": 14.138, "c": 10.55, "β": 93.87}}], "hybrid functionals": [{"method": "B3LYP", "program": "our DFT code", "values": {"volume": 16.06}, "vCPU_hours": 20, "longest_run": "Our DFT code, B3LYP relaxation (40 atoms, 10 k-points, 10 steps): 35 min on 16 vCPUs (AMD EPYC)"}, {"method": "HSE06", "program": "our DFT code", "values": {"volume": 15.46}, "vCPU_hours": 25, "longest_run": "Our DFT code, HSE06 relaxation (40 atoms, 10 k-points, 10 steps): 43 min on 16 vCPUs (AMD EPYC)"}, {"method": "HSE06+D3", "program": "our DFT code", "caution": "Some of these results are doubtful; see the notes after them.", "values": {"volume": 14.15, "a": 4.069, "b": 14.082, "c": 10.022, "β": 99.83}, "vCPU_hours": 21, "longest_run": "Our DFT code, HSE06+D3 relaxation (40 atoms, 10 k-points, 10 steps): 35 min on 16 vCPUs (Intel Xeon)"}, {"method": "HSEsol", "program": "our DFT code", "values": {"volume": 15.0}, "vCPU_hours": 21, "longest_run": "Our DFT code, HSEsol relaxation (40 atoms, 10 k-points, 9 steps): 31 min on 16 vCPUs (AMD EPYC)"}, {"method": "PBE0", "program": "our DFT code", "values": {"volume": 15.46}, "vCPU_hours": 25, "longest_run": "Our DFT code, PBE0 relaxation (40 atoms, 10 k-points, 10 steps): 52 min on 16 vCPUs (Intel Xeon)"}, {"method": "r²SCAN0", "program": "our DFT code", "values": {"volume": 15.22}, "vCPU_hours": 23, "longest_run": "Our DFT code, r²SCAN0 relaxation (40 atoms, 10 k-points, 11 steps): 47 min on 16 vCPUs (AMD EPYC)"}, {"method": "r²SCANh", "program": "our DFT code", "values": {"volume": 15.34}, "vCPU_hours": 19, "longest_run": "Our DFT code, r²SCANh relaxation (40 atoms, 10 k-points, 8 steps): 31 min on 16 vCPUs (AMD EPYC)"}]}, "without_a_value": [{"methods": ["r²SCAN in ABINIT"], "why": "Our set-up doesn't run it."}, {"methods": ["r²SCAN-L in VASP"], "why": "Our set-up doesn't run it."}, {"methods": ["OFR2 in VASP"], "why": "Our set-up doesn't run it."}], "notes_on_the_results": {"notes_on_several_methods": [{"methods": ["LDA", "BLYP", "revPBE", "RPBE", "r²SCAN+rVV10", "SCAN", "HSE06+D3"], "note": "Its relaxation moved far from the starting structure, so its bonding may differ from the real crystal's."}, {"methods": ["AM05", "PBE", "PBEsol", "BEEF-vdW", "optB86b-vdW", "optB88-vdW", "PBE+D3", "rev-vdW-DF2", "revPBE+D3", "rVV10", "vdW-DF-cx", "vdW-DF3-opt2", "LAK", "MS2", "revTPSS", "r²SCAN", "r²SCAN+D3", "r²SCAN+D4", "B3LYP", "HSE06", "HSEsol", "PBE0", "r²SCAN0", "r²SCANh"], "note": "Its relaxed structure has space group P2_1/m."}]}}